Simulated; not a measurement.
{"formula": "ZnInAlO4", "space_group": "Cmcm", "property": "point defect", "of": {"defect": "F on O's site", "site": ["O", "8f", 0, 0.2409, 0.5213]}, "method": {"name": "HSE06 supercell at one k-point, with the atoms held where r²SCAN left them after a search in PBEsol, and corrected for its size", "program": "VASP 6.6.1, with our DFT code for the band gap and the permittivities, and pydefect 0.10.1 for the correction", "known_error": "Twenty donors' levels were 0.13 eV from measured ones on average, but the eight deeper than 0.1 eV were 0.3 off and the worst 1.2."}, "notes": ["Charges from +1 to −1 were calculated, in a supercell of 84 atoms whose images lie 9.7 Å apart. There, at one mean-value k-point, away from Γ, VASP relaxed eleven defect structures with PBEsol, and then, with r²SCAN, the best at each charge that the defect held. A relaxation stops, often at its first step in the second functional, once it is predicted to gain under 4 meV more in the first or 8 meV in the second, and that gain is counted. One that runs out of steps may have up to 50 meV left. The size correction (after Kumagai and Oba) uses a static permittivity of 8.0 to 18.5 by axis. Of two sites it is on the one that is lowest at a charge of +1, by 0.15 eV in PBEsol. Its other charges were started only there, and on another site its levels may differ.", "Only the nearest neighbours are listed, so longer bonds may be left out.", "The remaining notes are on the crystal's structure and ground state.", "The gap of an oxide of Zn, Cd, In or tetravalent Sn in r²SCAN is often half the real one."], "caution": "Some of these results are doubtful; see the notes after them.", "structure": {"cell": {"a": 5.771, "b": 8.797, "c": 6.348}, "sites": [["Zn", "4c", 0, 0.3353, 0.25], ["In", "4a", 0, 0, 0], ["Al", "4c", 0, 0.6494, 0.25], ["O", "8f", 0, 0.2409, 0.5213], ["O", "8g", 0.2355, 0.5143, 0.25]], "relaxed_in": "r²SCAN", "starting_structure": "a calculated one from the Alexandria database"}, "values": {"host_band_gap_eV": 3.33, "stable_charges": [1, 0], "transition_levels": [{"charges": "+1/0", "above_valence_band_eV": 3.3, "below_conduction_band_eV": 0.03, "kind": "shallow donor"}]}, "ground_state": {"method": "r²SCAN", "program": "our DFT code", "energy_above_hull_meV_per_atom": 92, "magnetic_order": "none"}, "notes_on_the_results": {"notes": ["VASP then ran HSE06 on two of the defect's structures and on the perfect cell, with the atoms held. Those are the states that were stable in r²SCAN or might become so, and the hybrid hasn't tested any other charge. The valence-band top is the perfect cell's highest level, moved by r²SCAN's step from its k-point to the true top, and the gap of 3.3 eV is HSE06's by our DFT code.", "As the Fermi level rises through the gap, the defect's charge goes from +1 to 0. (+1/0) is shallow: no deeper state of its electron was found, and a hydrogen-like model with a calculated band mass of 0.29 free-electron masses binds it by roughly 0.034 eV. No negative state was found to be stable in the gap.", "Counting from the valence-band top, the study from r²SCAN's energies, in the same gap, has (+1/0) shallow, about 0.034 eV from the conduction-band bottom by a hydrogen-like model.", "At a charge of +1, it has 1 Al at 1.78 Å, 1 Zn at 2.11 Å and 1 In at 2.35 Å, where O had 1 Al at 1.74 Å, 1 Zn at 1.91 Å and 1 In at 2.12 Å.", "In HSE06 some of the charge is in a band at a charge of 0, so that state is left out.", "At a charge of −1 the extra electrons spread widely from each of the search's usual starting structures that settled in PBEsol, whose conduction band lies too low. So four distorted starting structures were relaxed again at a k-point where that band lies 0.95 eV higher. None gave a settled structure with those electrons localised in the gap. A DX centre isn't ruled out.", "These further numbers aren't settled. A state at a charge of 0 isn't counted, since some of the charge is in a band. If it is counted, then by HSE06's own states, at +1 and 0, (+1/0) lies 0.45 eV inside the conduction band. The energy of so spread an electron depends on the cell. At its one k-point, the perfect crystal's lowest empty level lies 0.84 eV above the conduction-band bottom, and the electron gains up to 0.14 eV by exchange with itself.", "A shallow level's depth isn't the hybrid's own, since the model takes its mass and permittivity from the study in r²SCAN. HSE06 often makes so wide a gap too narrow, by a few tenths of an eV or, in the widest, by over 2 eV, so levels may lie further from one edge or both than is given, and one just inside the true gap may be missed."]}, "run_times": {"this_property": ["Our DFT code, r²SCAN single point (14 atoms, 60 k-points): 17 s on 4 vCPUs (Intel Xeon).", "Our DFT code, HSE06 single point (14 atoms, 64 k-points): 25 s on 16 vCPUs (AMD EPYC).", "Our DFT code, r²SCAN single point with band energies (14 atoms, 180 k-points, bands at 4 k-points): 10 s on 4 vCPUs (Intel Xeon 6975P-C).", "Our DFT code, r²SCAN DFPT Γ-point phonons, permittivity and Born charges with their ground state (14 atoms, 90 k-points, further k-points of its own for the field's response): 3.3 min on 4 vCPUs (Intel Xeon Platinum 8375C).", "pydefect, finite-size charge corrections, 14 runs: 2 to 4 s each on 4 vCPUs, summing to 41 s.", "Its runs, timed or not, include those on the perfect crystal, and the semilocal search for the defect's structures."]}}